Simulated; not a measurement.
{"formula": "Al2V2O7", "space_group": "C2/c", "property": "a calculation that gave no result", "of": {"calculation": "magnetocrystalline anisotropy", "settings": {"functional": "r2SCAN", "self-consistent": false}}, "method": {"name": "magnetocrystalline anisotropy, for the crystal as relaxed in r²SCAN+U (U = 1 eV on V)", "program": "dft"}, "notes": ["The remaining notes are on the crystal's structure and ground state.", "r²SCAN+U can choose the wrong magnetic order, or give one to a crystal that really has none.", "A U can give moments to a compound with one d electron that really has none, as it does the metal SrVO₃, and VO₂, whose ions really pair."], "caution": "The crystal's structure or ground state is in some doubt; see the notes after the results.", "structure": {"cell": {"a": 6.485, "b": 8.013, "c": 10.089, "beta": 106.77}, "sites": [["Al", "8f", 0.0521, 0.1713, 0.4861], ["V", "8f", 0.2353, 0.4753, 0.1984], ["O", "4e", 0, 0.5093, 0.25], ["O", "8f", 0.0496, 0.0282, 0.6267], ["O", "8f", 0.1686, 0.2943, 0.1059], ["O", "8f", 0.2243, 0.3368, 0.5905]], "relaxed_in": "r²SCAN+U (U = 1 eV on V)", "starting_structure": "a calculated one from the Alexandria database"}, "ground_state": {"method": "r²SCAN+U", "program": "dft", "energy_above_hull_meV_per_atom": 80, "magnetic_order": "ferromagnetic", "kind_of_order_is_decided_in_this_method": false}, "notes_on_the_results": {"notes": ["The anisotropy is not settled, since second variation couldn't be solved, and self-consistent runs alone aren't made for an order of so low a symmetry. The finest k-mesh has 75 points, with a smearing of 0.05 eV.", "The remaining notes are on the crystal's structure and ground state.", "The magnetic order is undecided, since the lowest states are too close to rank with confidence.", "The gap depends on the order: in r²SCAN+U and on the same k-points, another state, with opposed spins and no net moment, has a gap that is 0.19 eV wider."]}, "run_times": {"this_calculation": ["r²SCAN single point with force-theorem magnetic anisotropy, stopped by an error (22 atoms, 75 k-points, spin-polarised): 33 s on 16 vCPUs (AMD EPYC).", "r²SCAN single point (22 atoms, 75 k-points, spin-polarised): 18 s on 16 vCPUs (AMD EPYC).", "pymatgen, Ewald sums of magnetic dipoles: 1 s on 4 vCPUs (Intel Xeon).", "Together these used 14 vCPU-minutes."]}}